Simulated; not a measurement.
{"formula": "Ba5CaAu3", "space_group": "P2/m", "property": "plasma frequency and Fermi velocity", "method": {"name": "r²SCAN", "program": "The DFT code and BoltzTraP2 26.3.1", "known_error": "In our tests on 28 metals, its plasma frequencies missed the measured ones by 13% in the median and were mostly too high, most of all in the magnets Fe and FeSn, at 1.7 and 2.6 times the measured."}, "notes": ["BoltzTraP2 interpolated the bands from 1372 irreducible k-points. The sums over the Fermi surface are at 300 K, without spin–orbit coupling. The plasma frequency is Drude's, unscreened. All electrons are taken to have one mean free path λ, which isn't calculated. Correlations that make electrons heavier are left out."], "structure": {"cell": {"a": 7.64, "b": 4.759, "c": 23.055, "beta": 92.14}, "sites": [["Ba", "2m", 0.2565, 0, 0.8852], ["Ba", "2m", 0.2996, 0, 0.2375], ["Ba", "2m", 0.3157, 0, 0.5741], ["Ba", "2n", 0.175, 0.5, 0.4027], ["Ba", "2n", 0.236, 0.5, 0.0604], ["Ca", "2n", 0.2071, 0.5, 0.7295], ["Au", "1a", 0, 0, 0], ["Au", "1h", 0.5, 0.5, 0.5], ["Au", "2m", 0.0288, 0, 0.6746], ["Au", "2n", 0.481, 0.5, 0.8262]], "relaxed_in": "r²SCAN", "starting_structure": "a calculated one from the Alexandria database"}, "values": {"plasma_frequency_eV": 1.87, "rms_fermi_velocity_1e5_m_per_s": 2.86, "resistivity_times_mean_free_path_1e-16_ohm_m2": 43.3, "lowest_plasma_frequency_eV": 1.5, "highest_plasma_frequency_eV": 2.1, "resistivity_times_mean_free_path_along_best_axis_1e-16_ohm_m2": 36.0, "resistivity_times_mean_free_path_along_worst_axis_1e-16_ohm_m2": 58.2}, "ground_state": {"method": "r²SCAN", "program": "dft", "energy_above_hull_meV_per_atom": 14, "magnetic_order": "none"}, "notes_on_the_results": {"notes": ["The plasma frequency is 2.10 eV at 24° from [10−1], 1.97 at 30° from [101] and 1.50 along b, with a root mean square of 1.87. On their own k-mesh, these sums have 0.76 states per eV and atom at the Fermi level.", "The resistivity times λ is 36.0 × 10⁻¹⁶ Ω m² at 26° from [10−1], 41.2 at 28° from [101] and 58.2 along b, with a harmonic mean of 43.3."]}, "run_times": {"this_property": ["r²SCAN single point with band energies, 10 runs (18 atoms, 70 k-points): from 33 s (bands at 32 k-points) to 3.8 min (bands at 686 k-points) on 16 vCPUs, summing to 25 min.", "BoltzTraP2, band interpolation and Boltzmann transport, 5 runs (18 atoms, 10 bands): from 2 s (32 irreducible k-points) to 9 s (1,372 irreducible k-points) on 4 vCPUs (AMD EPYC), summing to 18 s.", "Together these used 6.6 vCPU-hours."]}}